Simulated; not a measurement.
{"film": "amorphous In–Ga oxide (In:Ga = 1:2)", "defect": "an oxygen vacancy", "method": "Plane-wave PAW DFT in VASP 6.6.1, with the potentials In_d, Ga_d_GW, Zn, O and H, at 450 eV, in a periodic amorphous cell of about 72 metal atoms, made self-consistent at the one k-point (¼, ¼, ¼). Each run begins with a rough one in PBEsol, which in a charged cell gives a BRMIX warning, as it starts from neutral atoms. Every run is a single point at a structure that r²SCAN relaxed in our DFT code, in a cell that a learned potential had quenched. A defect's structure is a minimum from a search about one site. It needn't be the lowest there, nor its charge the stable one. The cell has one defect for about 100 O, and a uniform background cancels any charge. Its O are matched to the perfect film's by the least movement, which also names any vacant site, and a distance from the defect is from the nearest of that site and its H. r²SCAN and LAK are meta-GGAs, and HSE06 is a screened hybrid. A shift is a core electron's binding energy, as XPS sees it, less its element's mean in the perfect cell. An initial-state shift has no hole, and is that of the depth of r²SCAN's 1s level, for the metals too. A shift with the hole comes from the cost in total energy of taking an electron from one atom's O 1s, In 3d, Ga 2p or Zn 2p shell and out of the cell, while the valence electrons relax, without spin, and the atoms and the other core electrons are held. That cost less the 1s level's depth is set against its mean over eight O, or two atoms of that metal, drawn at random from the perfect cell, and the difference is added to the initial-state shift. A defect's cell is aligned with the perfect one on the levels of the half of the atoms that lie furthest from the defect. The atoms described are any hydroxyl's O, the nearest metal to any H on metal and, where electrons are trapped, the nearby metal or pair of metals whose spheres gain most s electrons in r²SCAN. Beside an H, those must also match the metals that hold the electrons in our DFT code. If that leaves no O or no metal, the most changed one is added, which is that within 4 Å whose 1s level the defect moves most, up or down. In, Ga and Zn count as bonded to O within 2.65, 2.35 and 2.5 Å, and to H within 2.45, 2.2 and 2.25, and H to O within 1.3.", "film's_making": "The film is modelled by 8 cubic, periodic and stoichiometric cells of 180 atoms, with no surface and no hydrogen of their own. A learned potential cooled each from a melt, at 10 K/ps from 1,900 to 700 K, at no pressure. r²SCAN relaxed the cells to zero pressure, though a cube keeps a shear stress of about 1 GPa, and aged them: it put a vacancy (neutral, and +2) or a proton at each O, or a hydride beside each metal atom, relaxed, undid that and relaxed again, and kept any form that was over 0.04 eV lower with no O–O or metal–metal bond. A wider search can still find lower ones. A sputtered or ALD film isn't made so, and its structure may differ.", "known_errors": "An initial-state shift can have the wrong sign beside a defect: in our first 450 or so defects, r²SCAN's hole added 0.4 to 1.0 eV at a hydroxyl, and took 0.3 to 1.0 eV from a metal with trapped electrons, 0.2 ± 0.1 from a hydride's metal and 0.1 ± 0.2 from an O beside a vacancy. Beside a charged defect that was alone, with no free carriers, the shifts would be roughly 0.2 eV higher for each positive charge and lower for each negative one, which can be 100% of them, and that isn't added. The few drawn atoms leave the zero of the shifts with a hole unsure by about 0.04 eV, or 8% of a shift of 0.5 eV. In five defects' cells, a cutoff of 600 eV or four k-points moved r²SCAN's shifts by at most 0.01 eV, or 2% of their mean size. Between gases, such shifts were within about 5% of those of PySCF with all electrons, though each metal had only two or three gases. No larger cell was tried, and no second code has repeated a film.", "lab_check": "Against hydroxyls' measured O 1s shifts in eight crystalline hydroxides and oxyhydroxides, r²SCAN's were 14% (0.16 eV) off on average, mostly too small, which passes our bar of 25%. LAK's and HSE06's were 12% off. In amorphous InGaZnO₄, ZnGa₂O₄ and ZnAl₂O₄, seven separations of O 1s from a metal's line, less the same in that metal's own oxide, were 92% (0.23 eV) off in r²SCAN, which misses that bar, though the sources themselves scatter by 0.1 to 0.3 eV. The shifts of metal–metal bonds in GaSe and InSe had the right sign and were 33% too small, but are too few for a test. No shift at a vacancy or a hydride was checked.", "series": "XPS shifts: oxygen vacancies in amorphous In–Ga oxide (In:Ga = 1:2)", "cell": {"name": "cell 6, site 135", "atoms_with_no_defect": "In24 Ga48 O108", "side_Å": 13.07, "film's_density_g/cm³": 5.82}, "charge": "0", "metals_about_the_vacant_site_in_the_perfect_film": "Ga3", "atoms_within_4_Å_of_the_defect_or_described_below,_by_their_numbers_in_this_cell,_xyz_in_Å": "the vacant site: 0.00 0.00 0.00; Ga 31: 0.44 -0.36 1.42; In 5: 1.57 1.51 -0.29; O 108: -1.08 -1.59 1.40; O 171: -1.41 1.60 1.19; O 157: -0.99 -0.79 -2.34; Ga 69: 0.54 -1.84 -2.03; O 130: 0.54 -2.80 -0.43; O 150: 2.04 -0.77 -1.92; Ga 54: -2.61 1.32 -0.11; O 123: 0.00 2.81 -0.90; O 105: 1.97 -1.15 2.20; O 98: -0.30 0.21 3.20; Ga 27: -1.35 -3.12 0.41; O 113: -3.39 -0.32 -0.52; O 142: 1.26 2.87 1.46; Ga 57: -2.67 -1.42 -1.85; O 129: -2.64 2.09 -1.81; Ga 30: 3.54 -0.64 1.34; O 72: 3.65 1.08 0.62; Ga 41: -1.28 1.97 3.06; Ga 50: -0.98 2.91 -2.37; O 95: 2.30 2.11 -2.32; In 13: -2.02 -1.03 3.18; In 16: -0.70 3.77 0.88", "atoms": [{"line": "O 1s of atom 123", "is": "the most changed O within 4 Å", "neighbours_(and_how_many_O_each_metal_has)": "Ga at 1.77 Å (4 O), In at 2.13 Å (4 O), In at 2.14 Å (6 O)", "from_the_defect_Å": 2.95, "in_the_perfect_film": "Ga at 1.82 Å (4 O), In at 2.17 Å (5 O), Ga at 2.17 Å (5 O), In at 2.29 Å (6 O)", "moved_from_there_Å": 0.3, "initial-state_shift_in_r²SCAN_eV": -0.7, "of_which_the_change_from_the_perfect_film_eV": -0.65, "shift_with_the_hole_eV": {"r²SCAN": -0.86, "LAK": -0.89, "HSE06": -0.9}}, {"line": "Ga 2p of atom 31", "is": "a metal with a share of the trapped electrons", "neighbours": "O at 1.89, 1.95 and 2.01 Å; nearest metal In at 2.78 Å", "from_the_defect_Å": 1.53, "in_the_perfect_film": "O at 1.80, 1.85, 1.86 and 1.90 Å; nearest metal In at 2.97 Å", "moved_from_there_Å": 0.52, "s_electrons_gained_in_r²SCAN": 0.11, "initial-state_shift_in_r²SCAN_eV": -0.04, "of_which_the_change_from_the_perfect_film_eV": -0.11, "shift_with_the_hole_eV": {"r²SCAN": -0.66, "LAK": -0.69, "HSE06": -0.68}}, {"line": "In 3d of atom 5", "is": "a metal with a share of the trapped electrons", "neighbours": "O at 2.13, 2.24, 2.25 and 2.31 Å; nearest metal Ga at 2.78 Å", "from_the_defect_Å": 2.2, "in_the_perfect_film": "O at 2.11, 2.12, 2.17, 2.21 and 2.31 Å; nearest metal Ga at 3.06 Å", "moved_from_there_Å": 0.87, "s_electrons_gained_in_r²SCAN": 0.09, "initial-state_shift_in_r²SCAN_eV": 0.01, "of_which_the_change_from_the_perfect_film_eV": -0.52, "shift_with_the_hole_eV": {"r²SCAN": -0.52, "LAK": -0.54, "HSE06": -0.58}}], "other_atoms_within_4_Å": {"columns": "the atom (and its neighbours), its distance from the defect in Å, its initial-state shift in r²SCAN, and the change in that from the perfect film, in eV", "rows": ["O 108 (InGa2) 2.38 0.22 -0.06", "O 171 (InGa2) 2.44 -0.05 0.41", "O 157 (InGa2) 2.66 0.25 -0.10", "Ga 69 (4 O) 2.79 0.03 0.02", "O 130 (Ga3) 2.89 -0.04 -0.11", "O 150 (In2Ga) 2.91 -0.30 -0.12", "Ga 54 (4 O, was 5 O) 2.92 0.57 0.20", "O 105 (InGa2) 3.17 -0.27 -0.42", "O 98 (In2Ga2) 3.22 0.08 -0.25", "Ga 27 (5 O) 3.42 0.01 -0.05", "O 113 (Ga3) 3.45 0.65 0.26", "O 142 (In3) 3.46 -0.67 -0.56", "Ga 57 (4 O) 3.55 0.16 0.02", "O 129 (Ga3) 3.82 0.60 0.43", "Ga 30 (4 O) 3.84 -0.37 -0.28", "O 72 (InGa2) 3.85 0.10 -0.50", "Ga 41 (5 O) 3.86 -0.09 0.04", "Ga 50 (4 O) 3.88 -0.35 -0.17", "O 95 (In2Ga) 3.89 -0.45 -0.28", "In 13 (5 O) 3.90 0.24 0.02", "In 16 (6 O) 3.93 -0.57 -0.24"]}, "initial-state_shifts_in_r²SCAN_of_the_cell's_107_O": {"mean_change_from_the_perfect_film_of_the_13_within_4_Å_eV": -0.15, "greatest_eV": {"here": 0.9, "at_the_same_sites_in_the_perfect_film": 0.97}, "number_over_+0.8_eV": {"here": 2, "at_the_same_sites_in_the_perfect_film": 2}}, "mean_seconds_for_one_hole_on_16_vCPUs,_with_the_last_two_starting_from_r²SCAN's_orbitals": {"the start in PBEsol": 310, "r²SCAN": 476, "LAK": 637, "HSE06": 3148}, "run_times": ["r²SCAN ground state, with core levels and field gradients, in VASP, 2 runs (179 to 180 atoms): 705 to 742 s each on 16 vCPUs (AMD EPYC, Intel Xeon).", "single points with a core hole in r²SCAN, then LAK, then HSE06, in VASP, 3 runs (179 atoms): 4,133 to 5,129 s each on 16 vCPUs (AMD EPYC, Intel Xeon).", "LAK ground state, with core levels and field gradients, in VASP (179 atoms): 680 s on 16 vCPUs (AMD EPYC).", "HSE06 ground state, with core levels and field gradients, in VASP (179 atoms): 3,403 s on 16 vCPUs (AMD EPYC)."]}